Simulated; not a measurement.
{"formula": "NaHSe2", "space_group": "P1", "property": "refractive index and optical absorption", "method": {"name": "r²SCAN by independent particles, moved to HSE06's gap, without excitons, local fields, phonons or spin–orbit coupling", "program": "dft", "known_error": "In our tests on 54 crystals with direct gaps over 1.2 eV, it missed the refractive index measured below the gap by 3% on average, while Abbe numbers were about a quarter too high, and absorption near the edge was often only half the measured."}, "notes": ["Local fields, which are strong in a molecule or a molecular ion, would lower the index most along its bonds, and can halve the birefringence.", "The onsets share the error of HSE06's gap. In our tests on 150 semiconductors to which it gave 1 to 4 eV, HSE06 missed the measured gap by 0.3 eV on average, and was up to about 1 eV too narrow in ionic ones.", "Coordinates of k are in the reciprocal axes of the conventional cell.", "The remaining notes are on the crystal's structure and ground state.", "The gap in r²SCAN is typically 20 to 30% too narrow, by our tests."], "caution": "The crystal's structure or ground state is in some doubt; see the notes after the results.", "values": {"refractive_index_at_long_wavelengths": 2.31, "electronic_permittivity": 5.32, "refractive_index_at_589_nm": 3.11, "refractive_index_at_589_nm_by_polarisation": {"perpendicular to the ab plane": 2.14, "nearly perpendicular to the ac plane": 2.39, "at 6° from a": 4.33}, "birefringence_at_long_wavelengths": 0.682, "birefringence_at_589_nm": 2.197, "abbe_number": null, "onset_of_direct_absorption_at_1_per_μm_eV": 2.12, "onset_above_band_gap_eV": 0.0, "onset_of_direct_absorption_at_10_per_μm_eV": 2.19, "direct_absorption_at_589_nm_per_μm": 0, "efficiency_of_an_ideal_solar_cell_0.5_μm_thick_by_direct_absorption_percent": 20.3}, "structure": {"cell": {"a": 5.419, "b": 5.541, "c": 9.776, "alpha": 92.1, "beta": 88.23, "gamma": 72.23}, "sites": [["Na", "1a", 0, 0, 0], ["Na", "1a", 0.2237, 0.4822, 0.6629], ["Na", "1a", 0.7262, 0.648, 0.3188], ["H", "1a", 0.3645, 0.3013, 0.192], ["H", "1a", 0.6594, 0.6201, 0.8496], ["H", "1a", 0.8679, 0.0824, 0.553], ["Se", "1a", 0.1823, 0.4464, 0.9626], ["Se", "1a", 0.4355, 0.215, 0.3324], ["Se", "1a", 0.6756, 0.6647, 0.6177], ["Se", "1a", 0.7164, 0.5683, 0.998], ["Se", "1a", 0.7371, 0.0584, 0.6871], ["Se", "1a", 0.9044, 0.095, 0.3019]], "relaxed_in": "r²SCAN", "starting_structure": "a calculated one from the Alexandria database"}, "ground_state": {"method": "r²SCAN", "program": "dft", "energy_above_hull_meV_per_atom": 72, "magnetic_order": "none"}, "notes_on_the_results": {"notes": ["Every transition is moved up by 0.62 eV, which makes the least direct gap 2.12 eV, as in HSE06. That is also its band gap.", "The transition across r²SCAN's least direct gap, at a point near k = (0.49, 0.06, −0.46), is weak: its Kane energy 2|p|²/m is 0.74 eV, as a mean over polarisations. The first transition at that point whose mean Kane energy is 1 eV or more lies 0.10 eV higher. But absorption is strong just above that gap, so the transition across the least direct gap doesn't describe the edge.", "Some polarisation reaches 1 per μm at 2.12 eV, and at 2.64 eV all of them do, a spread of 0.52 eV. The first polarisation lies at 8° from a and the last perpendicular to the ab plane, 88° apart.", "Up to 9 eV, the mean ε₂, smoothed by 0.1 eV, has peaks of 5.3 at 2.5 eV, 6.8 at 5.9 eV and 4.4 at 8.1 eV.", "The mean index doesn't rise from 656 nm to 486, where it is 2.68 and 2.43, so it has no Abbe number.", "Sunlight (AM1.5G) offers 12.2 mA/cm² above the band gap of 2.12 eV, of which a film 500 nm thick on a mirror, with no reflection at its front, absorbs 12.1. With only the radiative loss of a perfect absorber with that gap, a film's efficiency would be 20.3%.", "The remaining notes are on the crystal's structure and ground state.", "The crystal's relaxation moved far from the starting structure."]}, "run_times": {"this_property": ["HSE06 single point with band energies (12 atoms, 60 k-points, bands at 8 k-points): 64 s on 16 vCPUs (Intel Xeon).", "r²SCAN single point with independent-particle optics (12 atoms, 75 k-points, 115 bands, k·p interpolation between the k-points): 1.7 min on 4 vCPUs (Intel Xeon).", "r²SCAN single point with independent-particle optics (12 atoms, 75 k-points, 1 k-point for the optics, 18 empty bands): 49 s on 4 vCPUs (Intel Xeon).", "Together these used 27 vCPU-minutes."]}}